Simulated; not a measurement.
{"title": "Diffusion of Cr through hexagonal MoC, by Mo vacancies", "series": ["Cr in conducting carbides, on a metal's site", "Guests in hexagonal MoC, on the Mo site"], "method": "Plane-wave PAW DFT in our DFT code, in a neutral periodic cell of the ideal crystal, of fixed size, at 0 K, with no zero-point energy or spin–orbit coupling. The learned potential PET-OMat-S 1.0 proposed starting structures, and gives none of the values. r²SCAN relaxed them with quicker settings: a 2×2×2 k-mesh, a smearing of 0.2 eV, coarser grids, larger cores for a host's late metals, and plane waves that fade out around 390 eV. r²SCAN's energies are single points at those structures, on a 6×6×6 mesh (interpolated from a coarser one) with that cutoff at 510 eV and a search for lower electronic and magnetic states, and are extrapolated from a smearing of 0.1 eV to none. PBEsol, RPBE and optB86b-vdW gave single points on the coarse mesh, with spin only where r²SCAN has moments and with those structures stretched to each one's own lattice, and take r²SCAN's correction for the mesh.", "search": "The potential found 20 forms and tried 71 paths between them. r²SCAN then made 17 relaxations, screened the saddles that could matter by single points, and made 7 climbing-image elastic bands, from bent starts. No saddle's vibrations were calculated. The search allows one vacancy, within 5.1 Å of the guest, and at most one host atom on a wrong site, so it leaves out clusters of vacancies. This is diffusion through the perfect lattice, while in a real film grain boundaries are often much faster.", "definitions": "The migration barrier is the highest saddle of the lowest path found on which the guest can travel without end, over the defect's lowest form. The pair has to travel as a whole, so the vacancy must also get round the guest, or leave it and come back. A binding energy is positive where the two attract. The activation energies are the highest saddle over the lone guest on its site, with and without the cost of making the vacancy, and hold at low temperature while few guests are paired. But where a vacancy costs less than the binding energy, most guests on these sites are paired in equilibrium, so the one with equilibrium vacancies counts from the pair, and equals the migration barrier. Clusters aren't allowed for. A guest that prefers another sort of site has to pay that difference too. A removed host atom goes to a reservoir at either of two limits. Each is where the host meets that pure element (body-centred cubic Mo; diamond) or, if that comes first, where the other element's vacancies cost nothing. Each method has its own limits, which are named as in r²SCAN. These are outer bounds, which ignore antisites, the host's other compounds and any that the guest would form. A relaxation volume is by how much the defect would swell the crystal at a fixed shape (which the bulk modulus also assumes), and directions are on the conventional cell's three axes.", "known_errors": "Against measurements, the main method's activation energies with equilibrium vacancies, taken at a pure element's chemical potential or midway between the two and not at these records' narrower limits, were 51% off on average (2.25 eV, and at worst 101% too high, for Mo in MoSi₂) for 10 cases in TiC, ZrC, NbC, NiAl, MoSi₂, TiSi₂, CoSi₂ and TiN, and 9 were too high. That misses our mark for the values. The other functionals erred alike. The cell's size and the search's limits explain a part. The rest, which wasn't tested, is probably that real samples are off stoichiometry, and diffuse by clusters of defects or along boundaries. So diffusion in a real film may be many decades faster. The barrier wasn't checked apart from the other terms. In tests, a final mesh 1.6 times as dense moved 9 barriers by 0.01 eV on average (0.4% of their size, and 0.03 eV at most), and 21 vacancies' formation energies by 0.03 eV on average (1.4% of their size, and 0.13 eV at most). Cells of twice the size moved 14 barriers by 0.09 eV on average (3.0% of their size, and 0.39 eV at most), and 12 vacancies' formation energies by 0.07 eV on average (2.3% of their size, and 0.29 eV at most). VASP in our DFT code's place moved 7 barriers by 0.01 eV on average (0.3% of their size, and 0.02 eV at most), and 4 vacancies' formation energies by 0.01 eV on average (0.3% of their size, and 0.02 eV at most). The search can miss a lower path or form. Of 53 routes that a test searched again, twice as hard and with other potentials, 4 ended with a saddle or a resting form over 0.1 eV lower, and 2 with one that much higher, by up to 23% of the barrier. Binding energies are less sure in proportion. The denser mesh moved 7 of them by 0.03 eV on average (9% of their size, and 0.06 eV at most), and the larger cells moved 10 by 0.04 eV (10%, and 0.14 eV at most).", "host": {"name": "hexagonal MoC", "structure": "WC type", "space_group": "P-6m2 (187)", "r²SCAN lattice constants, Å": [2.912, 2.912, 2.817], "r²SCAN bulk modulus, GPa": 365, "supercell": "128 sites, at least 11.27 Å from their images", "formation energy, eV per atom": {"r²SCAN": -0.21, "PBEsol": -0.22, "RPBE": -0.18, "optB86b-vdW": -0.22}, "r²SCAN mean Bader charges, e": {"Mo": 1.34, "C": -1.34}, "r²SCAN chemical potentials, in eV from the pure elements'": {"Mo-rich": {"Mo": 0.0, "C": -0.43}, "C-rich": {"Mo": -0.43, "C": 0.0}}}, "values": {"migration barrier, eV": {"r²SCAN": 2.94, "PBEsol": 3.17, "RPBE": 2.94, "optB86b-vdW": 3.09}, "vacancy's formation energy, eV": {"against pure Mo": {"r²SCAN": 5.99, "PBEsol": 6.28, "RPBE": 5.59, "optB86b-vdW": 6.09}, "Mo-rich": {"r²SCAN": 5.99, "PBEsol": 6.28, "RPBE": 5.59, "optB86b-vdW": 6.09}, "C-rich": {"r²SCAN": 5.57, "PBEsol": 5.83, "RPBE": 5.22, "optB86b-vdW": 5.64}}, "activation energy with equilibrium vacancies, eV": {"Mo-rich": {"r²SCAN": 8.87, "PBEsol": 9.39, "RPBE": 8.48, "optB86b-vdW": 9.12}, "C-rich": {"r²SCAN": 8.45, "PBEsol": 8.94, "RPBE": 8.11, "optB86b-vdW": 8.67}}, "binding energy of the lowest pair, eV": {"r²SCAN": 0.06, "PBEsol": 0.06, "RPBE": 0.05, "optB86b-vdW": 0.06}, "activation energy at a fixed concentration of vacancies, eV": {"r²SCAN": 2.88, "PBEsol": 3.11, "RPBE": 2.89, "optB86b-vdW": 3.03}, "r²SCAN binding energy of a pair 5.04 Å apart, eV": 0.01, "the path's highest hop that moves the guest": {"in which": "the guest moves 2.95 Å", "its top over the lowest pair, eV": {"r²SCAN": 2.39, "PBEsol": 2.9, "RPBE": 2.54, "optB86b-vdW": 2.76}}, "directions": "That barrier is for travel within the (0 0 1) plane or any equivalent. A vacancy that goes further than 5.1 Å from the guest wasn't tried, and might open more directions at that barrier.", "migration barrier in all three dimensions (an upper bound), eV": {"r²SCAN": 3.35, "PBEsol": 3.5, "RPBE": 3.25, "optB86b-vdW": 3.4}, "agreement": "r²SCAN, PBEsol, RPBE and optB86b-vdW put the migration barrier from 2.94 to 3.17 eV, a spread of 8% of r²SCAN's value."}, "rates": {"about": "Each is log₁₀ of a rate in s⁻¹, as ν exp(−E/kT) with that functional's energy. ν is 4.3 THz, the frequency in a sine-shaped well of the limiting hop's r²SCAN height, length and mass. That leaves out the entropy and the number of equivalent hops, which can add two or more decades, and an error of 0.1 eV is 0.75 decades at 400 °C.", "one pair's passages over the highest saddle": {"100 °C": {"r²SCAN": -27.1, "PBEsol": -30.2, "RPBE": -27.1, "optB86b-vdW": -29.1}, "400 °C": {"r²SCAN": -9.4, "PBEsol": -11.1, "RPBE": -9.4, "optB86b-vdW": -10.5}, "800 °C": {"r²SCAN": -1.2, "PBEsol": -2.3, "RPBE": -1.2, "optB86b-vdW": -1.9}}}, "the lowest form, in r²SCAN": {"form": "The guest is on a site of Mo, 0.02 Å from its centre. Empty site: Mo (4.1 Å from the guest).", "guest's nearest atoms' distances, Å": {"C": [2.04, 2.14, 2.15, 2.15, 2.17, 2.17]}, "guest's Bader charge, e": 1.19, "guest's Bader volume, Å³": 8.5, "guest's moment, μB": 0.0, "relaxation volume, Å³": -5.9, "atoms around the guest (x y z from it, Å)": "C 1.40 -0.71 -1.30; C -0.01 1.63 -1.38; C 0.00 1.64 1.39; C 1.42 -0.85 1.37; C -1.44 -0.84 -1.39; C -1.44 -0.84 1.40; Mo 0.02 -0.03 -2.78; Mo 0.00 -0.02 2.80; Mo 1.44 2.50 0.00; Mo -1.45 2.49 0.00; Mo 2.89 0.00 0.01; Mo 1.44 -2.52 -0.09; Mo -2.90 -0.01 0.01; Mo -1.46 -2.53 0.00"}, "the highest saddle, in r²SCAN": {"on a hop in which": "an atom of Mo moves 2.81 Å", "that atom's nearest atoms' distances, Å": {"C": [1.93, 1.93, 2.46, 2.47, 2.47, 2.48], "Mo": [2.47]}, "guest's nearest atoms' distances, Å": {"C": [2.14, 2.14, 2.14, 2.14, 2.18, 2.18]}, "guest's Bader charge, e": 1.23, "guest's Bader volume, Å³": 8.8, "guest's moment, μB": 1.23, "relaxation volume, Å³": -2.7, "guest's moment in the other methods, μB": {"PBEsol": 0.0, "RPBE": 0.34, "optB86b-vdW": 0.0}, "atoms around the guest (x y z from it, Å)": "C 0.06 1.63 1.38; C 0.06 1.63 -1.38; C -1.38 -0.87 1.38; C -1.38 -0.87 -1.38; C 1.39 -0.81 1.46; C 1.40 -0.81 -1.46; Mo 0.05 -0.03 -2.80; Mo 0.05 -0.03 2.80; Mo -1.38 2.48 0.00; Mo -2.84 -0.04 0.00; Mo 2.48 -1.45 0.00; Mo 1.55 2.44 0.00; Mo -1.34 -2.56 0.00"}, "path": {"about": "Energies here are r²SCAN's with the quicker settings, over form A, which is the lowest with the final ones. These hops can be repeated without end, and each round advances the guest by 2.52 Å along [1 -1 0] on average.", "forms": {"A": {"energy, eV": 0.0, "form": "The guest is on a site of Mo, 0.02 Å from its centre. Empty site: Mo (4.1 Å from the guest)."}, "B": {"energy, eV": 0.09, "form": "The guest is on a site of Mo, 0.04 Å from its centre. Empty site: Mo (2.9 Å from the guest)."}, "C": {"energy, eV": 2.19, "form": "The guest is on a site of Mo, 0.25 Å from its centre. Empty or shared sites: Mo (3.1 Å from the guest), Mo (3.1 Å from the guest). An atom of Mo (2.3 Å from the guest) lies off the sites, 2.0 Å from an atom of C."}}, "hops": [{"from": "B", "to": "C", "in which": "an atom of Mo moves 1.48 Å", "top, eV": 2.3}, {"from": "C", "to": "B", "in which": "an atom of Mo moves 1.48 Å", "top, eV": 2.3}, {"from": "B", "to": "B", "in which": "an atom of Mo moves 2.81 Å", "top, eV": 2.95}, {"from": "B", "to": "B", "in which": "the guest moves 2.95 Å", "top, eV": 2.39}]}, "run_times": ["r²SCAN relaxation of the perfect supercell, in our DFT code (128 atoms): 54 s on 16 vCPUs (AMD EPYC).", "r²SCAN single points at the full cutoff, on the fine mesh with a search for lower electronic states, and on the coarse mesh, in our DFT code, 2 runs (127 to 128 atoms): 693 to 853 s each on 16 vCPUs (AMD EPYC).", "single points in PBEsol, RPBE, optB86b-vdW, in our DFT code, 2 runs (127 to 128 atoms): 213 to 249 s each on 8 vCPUs (AMD EPYC).", "relaxations of a reference crystal or molecule in each functional, in our DFT code, 8 runs (1 to 8 atoms): 5 to 45 s each on 8 vCPUs (AMD EPYC).", "a search for forms and paths with the learned potential PET-OMat-S 1.0, which only proposes structures (127 atoms): 909 s on 8 vCPUs (Intel Xeon).", "a stretch of the search for the lowest path, which is many r²SCAN relaxations and elastic bands, in our DFT code (127 atoms): 395 s on one H100.", "r²SCAN single points at the full cutoff, on the fine mesh with a search for lower electronic states, and on the coarse mesh, in our DFT code, 8 runs (127 to 128 atoms): 29 to 53 s each on one H100.", "single points in PBEsol, RPBE, optB86b-vdW, in our DFT code, 2 runs (127 to 128 atoms): 14 to 89 s each on one H100.", "a search for single sites' forms with the learned potential PET-OMat-S 1.0, which only proposes structures, 2 runs (127 to 128 atoms): 58 to 419 s each on 4 vCPUs (AMD EPYC).", "r²SCAN relaxations of one site, in our DFT code, 2 runs (127 to 128 atoms): 503 to 555 s each on 8 vCPUs (AMD EPYC, Intel Xeon Platinum 8259CL)."]}